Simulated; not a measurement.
{"step": "Si–F + H₂O → Si–OH + HF", "site": "a dangling bond on Si, backed by three Si", "place": "0.6 Å into the Si from interface 1, the upper (001) face of Si under HfO₂", "stack": "HfO₂ on Si(001)", "series": ["water at one passivated site (at H111, a dangling bond on Si, backed by three Si) in a stack of HfO₂ on Si(001), by the passivant", "the step X–F + H₂O → X–OH + HF (X is the site's own atom), at the dangling bonds in a stack of HfO₂ on Si(001)"], "model": "The clean cell has 237 atoms and is 10.9 × 10.9 Å in the plane. It repeats 17 Å of Si and 14 Å of amorphous HfO₂, with no vacuum. The cell is a periodic stack of 17 Å of Si(001), at its own r²SCAN lattice in the plane, and 14 Å of amorphous HfO₂, of about 10.0 g/cm³. The channel's two faces have 24 Si–O and 4 Si–H bonds, and 2 Si–Si between their own atoms. The film has just enough oxygen to close every shell. The learned potentials NEP89 and PET-MAD melted the film and cooled it over about 160 ps, with restraints that kept the faces' chosen bonds, the layers and a small dipole, and kept it from crystallising. It was chosen from several such quenches for a clean gap and a weak field in the channel, in r²SCAN. r²SCAN made and undid 24 defects in it, to let it settle, and relaxed its atoms and its period. A real interface has many local structures, and this is only one model.", "method": "Plane-wave PAW DFT in our DFT code, with waves that fade out about a cutoff of 510 eV and end at 561, the one k-point (¼, ¼, ¼) and 0.01 eV of Gaussian smearing. A model of springs sketched routes for this step, with its possible partners and the sides from which they meet. PET-MAD and another learned potential followed those, and proposed 6 routes. The meta-GGA r²SCAN took a single point at each one's top, and relaxed the ends of each, with all atoms free in a fixed lattice. It ran a climbing-image nudged elastic band of five inner images on 2 of them, and the one with about the lowest top is given, with a preference for the named bonds and for low ends. The screened hybrid HSE06 then relaxed that route's ends and band again. The values in the double range-separated hybrid HISS are single points on HSE06's structures. The values in r²SCAN+rVV10 and the GGA RPBE are single points on r²SCAN's structures. The periodic images of each stage's fitted dipole are removed by this study's own model of layered dielectrics. Every functional's start, top and end were solved with a search for lower electronic states. This is one step at one site of one model, and another mechanism can be lower. The energies have no vibrations, tunnelling or temperature.", "known_errors": "Against 10 measured activation energies of H₂'s reaction with dangling bonds and of the H's loss, with zero-point terms, HSE06 was 0.35 eV off on average (16% of their size). That missed our marks, but beat predicting no change between like cases. The others' mean misses were: HISS 0.36 eV (17%), r²SCAN 0.39 eV (18%). At the Si and Ge of a channel, its barriers counted from H₂ in the gas were on average 0.33 eV too low (21%), and its energies to free an H atom 0.48 eV too high (18%). Some of the measured barriers count from H₂ dissolved in the oxide, which could move that first error by 0.1 eV (6%) either way. Those are all in Si, SiGe, SiC or SiO₂, and no other material's, passivant's or step's energy was checked. In 162 cases drawn at random, a wider search from another seed found a top over 0.1 eV lower in r²SCAN for 11, by up to 1.05 eV (65% of its barrier). In 124 cases, VASP's r²SCAN barrier on the same structures differed by 0.01 eV on average (0.9%). A site alone was relaxed once from the clean stack's structure, with no search for lower forms. ", "notes": ["In HSE06 and r²SCAN the step between the relaxed ends differs from its name, as O157–H241 also forms.", "In HSE06 and r²SCAN the program warned that an end may lie above its minimum, which would make the barrier from it too low.", "In HSE06 the path passes a well of at least 0.23 eV, so it is more than one step, and only one of its tops was climbed.", "In HSE06 the path dips at least 0.23 eV under its end on that side of the top, so the barrier from that dip is higher.", "In r²SCAN the path dips at least 0.16 eV under its end on that side of the top, so the barrier from that dip is higher."], "conventions": "The reaction energy is the end's less the start's. Each is this route's own local minimum, with the reactants or the products side by side, and their lowest form can lie well under it. Atoms keep their numbers in the clean stack, but for added ones and the site's own H, which follow those, and z runs across the layers. Each near atom is given in one periodic image, so a bond may cross the cell's edge. An IAO charge is an atom's charge in our DFT code's intrinsic atomic orbitals.", "bonds_in_HSE06": {"broken": ["Si100–F238", "Hf182–O239", "O239–H241"], "formed": ["Si100–O239", "O157–H241", "F238–H241"]}, "barrier_eV": {"HSE06": 0.89, "HISS": 1.0, "r²SCAN": 0.92, "r²SCAN+rVV10": 0.93, "RPBE": 0.7}, "reverse_barrier_eV": {"HSE06": 0.42, "HISS": 0.47, "r²SCAN": 0.44, "r²SCAN+rVV10": 0.45, "RPBE": 0.35}, "reaction_energy_eV": {"HSE06": 0.47, "HISS": 0.53, "r²SCAN": 0.48, "r²SCAN+rVV10": 0.49, "RPBE": 0.35}, "eV over the neutral passivated site alone and H₂O in the gas": {"start": {"HSE06": 0.04, "HISS": -0.07, "r²SCAN": -0.21, "r²SCAN+rVV10": -0.47, "RPBE": 0.76}, "top": {"HSE06": 0.94, "HISS": 0.92, "r²SCAN": 0.71, "r²SCAN+rVV10": 0.46, "RPBE": 1.45}, "end": {"HSE06": 0.51, "HISS": 0.45, "r²SCAN": 0.27, "r²SCAN+rVV10": 0.02, "RPBE": 1.11}}, "agreement_of_the_functionals": {"spread_of_the_barrier": "0.30 eV, or 34% of HSE06's barrier", "all_give_the_reaction_energy_one_sign": true}, "paths": {"HSE06": {"distance_along_it_angstrom": [0.0, 1.18, 2.26, 3.58, 5.12, 6.68, 8.78], "uncorrected_energy_eV": [0.0, 0.32, 0.51, 0.8, 0.93, 0.24, 0.48], "lengths_angstrom": {"Si100–F238": [1.65, 1.64, 1.65, 1.72, 2.02, 3.02, 2.76], "Si100–O239": [3.09, 2.54, 1.99, 1.78, 1.71, 1.68, 1.65], "O157–H241": [4.04, 4.3, 4.25, 3.59, 2.8, 3.03, 1.36], "Hf182–O239": [2.24, 3.01, 3.17, 3.2, 3.31, 3.7, 3.89], "F238–H241": [2.92, 2.89, 2.58, 2.21, 1.78, 1.25, 1.01], "O239–H241": [0.98, 0.97, 0.97, 0.97, 0.97, 1.09, 3.12]}}, "r²SCAN": {"distance_along_it_angstrom": [0.0, 2.6, 4.31, 6.56, 9.84, 11.36, 13.34], "uncorrected_energy_eV": [0.0, 0.31, 0.22, 0.37, 0.95, 0.32, 0.49], "lengths_angstrom": {"Si100–F238": [1.65, 1.65, 1.66, 1.64, 2.01, 2.97, 2.77], "Si100–O239": [3.08, 3.34, 3.04, 2.3, 1.71, 1.68, 1.66], "O157–H241": [4.07, 2.12, 3.1, 4.4, 2.75, 2.86, 1.33], "Hf182–O239": [2.24, 2.4, 2.23, 3.12, 3.25, 3.6, 3.87], "F238–H241": [2.95, 2.57, 2.88, 2.82, 1.83, 1.14, 1.03], "O239–H241": [0.98, 0.97, 0.97, 0.97, 0.97, 1.19, 3.12]}}}, "hydrogen's_vibrations_in_r²SCAN": {"moving_atoms_with_all_others_held": ["H241"], "harmonic_modes_per_cm": {"start": [834, 1159, 3308], "top": [619, 1006, 3501], "end": [1036, 1181, 1950]}, "note": "The top's unstable mode needs atoms that are held here, so it isn't among these, and the top's zero-point term keeps a mode too many.", "zero_point_energy_to_add_eV": {"barrier": {"H": -0.011, "D": -0.008}, "reverse_barrier": {"H": 0.059, "D": 0.042}, "reaction_energy": {"H": -0.07, "D": -0.05}}}, "rates": {"about": "Estimates as (kT/h) exp(−barrier/kT), with any zero-point term above, and with no entropy or tunnelling. They are for atoms that already lie as at that end, so the supply of a reactant isn't in them. A barrier under 0.15 eV has none, nor has a path with no top between its ends, or an end that is held or that lies over a dip. The isotope ratio is from the harmonic partition functions of the modes above. An error of 0.1 eV is a factor of 18 at 125 °C, and of 6 at 400 °C.", "forward at 125 °C": {"log10_per_second": {"HSE06": 1.8, "HISS": 0.4, "r²SCAN": 1.4, "r²SCAN+rVV10": 1.3, "RPBE": 4.2}, "spread_in_decades": 3.8, "rate_over_that_with_D_for_every_moving_H": 1.0}, "forward at 400 °C": {"log10_per_second": {"HSE06": 6.6, "HISS": 5.7, "r²SCAN": 6.3, "r²SCAN+rVV10": 6.3, "RPBE": 8.0}, "spread_in_decades": 2.3, "rate_over_that_with_D_for_every_moving_H": 1.0}}, "electrons_in_HSE06": {"gap of Si, eV": 1.13, "start": {"iao_charges": {"F238": -0.52, "O239": -0.7, "H240": 0.39, "H241": 0.38, "Si100": 0.51}}, "top": {"iao_charges": {"F238": -0.65, "O239": -0.76, "H240": 0.36, "H241": 0.41, "Si100": 0.64}}, "end": {"iao_charges": {"F238": -0.54, "O239": -0.83, "H240": 0.37, "H241": 0.42, "Si100": 0.55}}}, "ends_in_HSE06": {"start": [{"atom": "F238", "bonds_angstrom": {"Si100": 1.65}}, {"atom": "O239", "bonds_angstrom": {"H240": 0.966, "H241": 0.976, "Hf182": 2.238}, "bond_angles_degrees": [102.2, 109.3, 123.3]}, {"atom": "H240", "bonds_angstrom": {"O239": 0.966}}, {"atom": "H241", "bonds_angstrom": {"O239": 0.976}}, {"atom": "Si100", "bonds_angstrom": {"F238": 1.65, "Si91": 2.313, "Si92": 2.352, "Si99": 2.449}, "bond_angles_degrees": [96.7, 107.8, 109.3, 111.8, 112.3, 118.4]}], "end": [{"atom": "F238", "bonds_angstrom": {"H241": 1.011}}, {"atom": "O239", "bonds_angstrom": {"H240": 0.993, "Si100": 1.652}, "bond_angles_degrees": [112.4]}, {"atom": "H240", "bonds_angstrom": {"O239": 0.993}}, {"atom": "H241", "bonds_angstrom": {"F238": 1.011, "O157": 1.355}, "bond_angles_degrees": [161.7]}, {"atom": "Si100", "bonds_angstrom": {"O239": 1.652, "Si91": 2.329, "Si92": 2.363, "Si99": 2.449}, "bond_angles_degrees": [101.8, 105.7, 107.9, 108.2, 115.5, 118.0]}]}, "near_atoms_in_HSE06_angstrom": {"start": {"H241": [0.31, -1.9, 0.05], "O239": [1.17, -1.47, 0.22], "F238": [0.83, 0.77, -1.0], "H240": [1.15, -0.57, -0.12], "Si100": [0.62, -0.01, -2.44], "O164": [0.36, 2.63, 0.79], "O192": [2.69, 0.28, 0.81], "O210": [0.2, -0.06, 2.79], "O157": [-2.06, 1.04, 1.48], "O110": [-1.26, -2.23, -0.59], "Si99": [-1.01, -1.81, -2.15], "Hf168": [-0.44, 1.87, 2.67], "Hf182": [1.99, -1.16, 2.28], "Hf224": [2.37, 2.3, 0.9], "Hf146": [-2.11, -2.86, 1.17], "O149": [-0.97, -2.43, 2.72], "O144": [1.14, -3.32, 1.8], "Hf236": [-2.94, 2.53, 0.49], "Si91": [-0.29, 1.79, -3.58], "O195": [-3.62, -1.57, 1.01], "Si92": [2.61, -0.96, -3.24], "O106": [-3.04, 1.81, -1.65], "Si97": [-1.9, 2.92, -2.29], "O112": [3.68, 2.25, -0.86], "Hf142": [-3.79, 0.16, 2.37], "O173": [-4.44, 1.27, 0.6], "O105": [2.71, -3.69, -1.32], "Hf154": [4.69, 0.32, 0.25], "O114": [4.41, -1.93, -0.31], "Si103": [3.8, -2.48, -1.72], "Si104": [-4.12, 0.68, -2.41], "O214": [3.49, -2.67, 2.23], "Si83": [-1.6, 0.45, -4.95], "Si84": [1.29, -2.27, -4.76], "O109": [1.03, -5.39, -0.55]}, "top, those over 0.1 Å from the start": {"H241": [0.0, 0.0, 0.0], "O239": [0.77, -0.33, -0.5], "F238": [-1.26, 0.67, -1.08], "H240": [1.9, -0.05, 0.08], "Si100": [0.29, -0.11, -2.12], "O164": [0.43, 2.57, 0.72], "O157": [-2.06, 1.02, 1.61], "O110": [-1.49, -2.42, -0.71], "Si99": [-1.17, -1.95, -2.23], "Hf182": [2.06, -1.14, 2.44], "Hf224": [2.44, 2.42, 0.9], "O144": [1.21, -3.14, 1.7], "Hf236": [-2.86, 2.43, 0.43], "Si91": [-0.27, 1.77, -3.42], "Si92": [2.42, -0.91, -3.14], "O106": [-3.25, 2.0, -1.73]}, "end, those over 0.1 Å from the start": {"H241": [-1.67, 0.44, 0.35], "O239": [1.17, 0.77, -0.9], "F238": [-1.51, 0.28, -0.63], "H240": [1.71, 0.18, -0.31], "Si100": [0.69, 0.0, -2.28], "O192": [2.66, 0.1, 0.83], "O110": [-1.31, -2.41, -0.63], "Hf182": [2.03, -1.12, 2.39], "O144": [1.16, -3.14, 1.7], "Si91": [-0.27, 1.75, -3.49], "O106": [-3.19, 1.96, -1.69]}}, "other_routes_in_r²SCAN": ["Its top lies 0.36 eV over the given one's, and in it O239–H241 doesn't change as named, O192–H240 also forms and F238–H241 doesn't change as named."], "run_times": ["r²SCAN relaxation in our DFT code (237 atoms): 120 s on 16 vCPUs (AMD EPYC).", "r²SCAN single point with a search for lower states in our DFT code, 5 runs (237 to 240 atoms): 243 to 822 s each on 16 vCPUs (AMD EPYC, Intel Xeon).", "sketches of the reaction's routes from a model of springs: 4 s on 2 vCPUs (AMD EPYC).", "searches for saddles and their ends with a learned potential, and not DFT (240 atoms): 142 s on one shared H100.", "r²SCAN single point in our DFT code, 6 runs (240 atoms): 59 to 175 s each on 16 vCPUs (AMD EPYC, Intel Xeon).", "r²SCAN relaxation of a reaction's end in our DFT code, 14 runs (240 atoms): 127 to 501 s each on 16 vCPUs (AMD EPYC, AMD EPYC 9755, Intel Xeon, Intel Xeon 6975P-C, Intel Xeon Platinum 8488C).", "search of the reaction's routes with the learned potential PET-MAD (240 atoms): 1,006 s on 16 vCPUs (AMD EPYC).", "r²SCAN elastic band in our DFT code, 2 runs (240 atoms): 2,818 to 3,160 s each on 16 vCPUs (AMD EPYC 9755).", "r²SCAN relaxation of a reaction's end in our DFT code (237 atoms): 12 s on one H100.", "HSE06 relaxation in our DFT code (237 atoms): 712 s on 16 vCPUs (AMD EPYC).", "HSE06 single point with a search for lower states in our DFT code (237 atoms): 1,194 s on 32 vCPUs (AMD EPYC).", "HSE06 relaxation of a reaction's end in our DFT code, 2 runs (240 atoms): 598 to 1,426 s each on 16 vCPUs (AMD EPYC, Intel Xeon).", "HSE06 elastic band in our DFT code (240 atoms): 6,095 s on 32 vCPUs (AMD EPYC).", "HSE06 single point with a search for lower states in our DFT code, 4 runs (237 to 240 atoms): 62 to 63 s each on one H100.", "HSE06 relaxation of a reaction's end in our DFT code (237 atoms): 20 s on one H100.", "HISS single point with a search for lower states in our DFT code, 4 runs (237 to 240 atoms): 79 to 82 s each on one H100.", "HISS single point with a search for lower states in our DFT code (237 atoms): 1,365 s on 32 vCPUs (AMD EPYC).", "RPBE single point with a search for lower states in our DFT code, 5 runs (237 to 240 atoms): 148 to 257 s each on 16 vCPUs (AMD EPYC, Intel Xeon).", "r²SCAN+rVV10 single point with a search for lower states in our DFT code, 5 runs (237 to 240 atoms): 152 to 489 s each on 16 vCPUs (AMD EPYC, Intel Xeon).", "r²SCAN displacements of hydrogen in our DFT code, 3 runs (240 atoms): 249 to 480 s each on 16 vCPUs (AMD EPYC, Intel Xeon)."]}